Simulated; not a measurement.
{"formula": "LuSCl", "space_group": "Pmmn", "property": "band gap", "method": {"name": "HSE06, without phonons or spin–orbit coupling, but for the values that name the coupling", "program": "dft", "known_error": "In our tests on 150 semiconductors to which it gave 1 to 4 eV, HSE06 missed the measured gap by 0.3 eV on average, and was up to about 1 eV too narrow in ionic ones."}, "caution": "The crystal's structure or ground state is in some doubt; see the notes after the results.", "values": {"band_gap_eV": 3.86, "gap_type": "direct", "valence_top_at": "Γ", "conduction_bottom_at": "Γ", "least_direct_gap_eV": 3.86, "band_gap_with_spin_orbit_eV": 3.82}, "structure": {"origin_choice": 2, "cell": {"a": 3.858, "b": 5.252, "c": 7.427}, "sites": [["Lu", "2a", 0.25, 0.25, 0.1488], ["S", "2b", 0.25, 0.75, 0.1018], ["Cl", "2b", 0.25, 0.75, 0.6171]], "relaxed_in": "r²SCAN+rVV10", "starting_structure": "a calculated one, made by putting other elements into a structure from the Materials Project or the Crystallography Open Database and relaxing it with the learned potential PET-OMat"}, "ground_state": {"method": "r²SCAN+rVV10", "program": "dft", "energy_above_hull_meV_per_atom": 0, "band_gap_eV": 3.15, "magnetic_order": "none"}, "notes_on_the_results": {"notes": ["The gap with spin–orbit coupling is HSE06's, less the 0.04 eV that the coupling takes from the gap in r²SCAN on this structure.", "The remaining notes are on the crystal's structure and ground state.", "Learned potentials relaxed some other structures of this formula and put them higher, and DFT didn't calculate them, so one may still be lower."]}, "run_times": {"this_property": ["HSE06 single point with band energies (6 atoms, 32 k-points, bands at 1 k-point): 9 s on 16 vCPUs (AMD EPYC).", "r²SCAN single point, 2 runs (6 atoms): 5 s (72 k-points) and 10 s (240 k-points) on 4 vCPUs (AMD EPYC).", "r²SCAN single point with band energies, 2 runs (6 atoms, 72 k-points): 5 s (bands at 4 k-points) and 9 s (bands at 90 k-points) on 4 vCPUs (AMD EPYC).", "r²SCAN+SOC single point with band energies (6 atoms, 72 k-points, with a search for the band edges over many further k-points): 5 s on 16 vCPUs (AMD EPYC).", "Together these used 5.7 vCPU-minutes.", "Of these, the runs added for a study of the band edges with spin–orbit coupling (methods run: r²SCAN, r²SCAN+SOC) used 3.3 vCPU-minutes.", "A calculation may also rest on runs that weren't added for it."]}}